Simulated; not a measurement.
{"formula": "Cd(CH4N2S)2(SCN)2·2H2O", "space_group": "P-1", "property": "point defect", "of": {"defect": "In on Cd's site"}, "method": {"name": "HSE06 supercell at one k-point, with the atoms held where r²SCAN+rVV10 left them after a search in PBEsol, and corrected for its size", "program": "VASP 6.6.1, with our DFT code for the band gap and the permittivities, and pydefect 0.10.1 for the correction"}, "notes": ["Charges from +1 to −1 were calculated, in a supercell of 116 atoms whose images lie 10.3 Å apart. There, at one mean-value k-point, away from Γ, VASP relaxed eleven defect structures with PBEsol, and then, with r²SCAN+rVV10, the best at each charge that the defect held. A relaxation stops, often at its first step in the second functional, once it is predicted to gain under 4 meV more in the first or 8 meV in the second, and that gain is counted. One that runs out of steps may have up to 50 meV left. The size correction (after Kumagai and Oba) uses a static permittivity of 4.7 to 6.5 by axis.", "Only the nearest neighbours are listed, so longer bonds may be left out.", "The remaining notes are on the crystal's structure and ground state.", "The gap in r²SCAN+rVV10 is typically 20 to 30% too narrow, by our tests."], "caution": "Some of these results are doubtful; see the notes after them.", "structure": {"cell": {"a": 5.76, "b": 7.15, "c": 8.66, "alpha": 75.14, "beta": 77.95, "gamma": 89.74}, "sites": [["Cd", "1a", 0, 0, 0], ["C", "2i", 0.0767, 0.2039, 0.5646], ["C", "2i", 0.4949, 0.2272, 0.0258], ["O", "2i", 0.3088, 0.5721, 0.6831], ["N", "2i", 0.1527, 0.8458, 0.4002], ["N", "2i", 0.1701, 0.3281, 0.4224], ["N", "2i", 0.3062, 0.1471, 0.0765], ["H", "2i", 0.0651, 0.3797, 0.3423], ["H", "2i", 0.2255, 0.9452, 0.2947], ["H", "2i", 0.2567, 0.7861, 0.4793], ["H", "2i", 0.2858, 0.593, 0.7922], ["H", "2i", 0.3061, 0.4312, 0.6999], ["H", "2i", 0.3475, 0.3639, 0.39], ["S", "2i", 0.2424, 0.6621, 0.0414], ["S", "2i", 0.2591, 0.1133, 0.6981]], "relaxed_in": "r²SCAN+rVV10", "starting_structure": "a measured one from the Crystallography Open Database"}, "values": {"host_band_gap_eV": 4.73, "stable_charges": [1, 0, -1], "transition_levels": [{"charges": "+1/0", "above_valence_band_eV": 2.88, "below_conduction_band_eV": 1.85}, {"charges": "0/-1", "above_valence_band_eV": 2.9, "below_conduction_band_eV": 1.84}]}, "ground_state": {"method": "r²SCAN+rVV10", "program": "our DFT code", "energy_above_hull_meV_per_atom": 88, "magnetic_order": "none"}, "notes_on_the_results": {"notes": ["VASP then ran HSE06 on three of the defect's structures and on the perfect cell, with the atoms held. Those are the states that were stable in r²SCAN or might become so, and the hybrid hasn't tested any other charge. The valence-band top is the perfect cell's highest level, moved by r²SCAN's step from its k-point to the true top, and the gap of 4.7 eV is HSE06's by our DFT code.", "As the Fermi level rises through the gap, the defect's charge goes from +1 to 0, then −1. (+1/0) lies 2.88 eV above the valence-band top and 1.85 eV below the conduction-band bottom. (0/−1) lies 2.90 eV above the valence-band top and 1.84 eV below the conduction-band bottom.", "Counting from the valence-band top, the study from r²SCAN+rVV10's energies, in the same gap, has (+1/0) at 2.76 eV; (0/−1) at 2.91 eV.", "At a charge of +1, it has 2 N at 2.24 Å and 4 S at 2.57 to 2.68 Å, where Cd had 2 N at 2.35 Å and 4 S at 2.65 to 2.77 Å. At a charge of 0, with one unpaired electron and 51% of the atoms' spin on one In, it has 2 N at 2.44 Å and 4 S at 2.76 to 2.85 Å, where Cd had 2 N at 2.35 Å and 4 S at 2.65 to 2.77 Å. At a charge of −1, it has 2 N at 2.74 Å, 4 S at 3.06 Å and 2 H at 3.20 Å, where Cd had 2 N at 2.35 Å, 4 S at 2.65 to 2.77 Å and 2 H at 3.04 Å.", "The charge 0 is stable by only 0.01 eV, which is within this method's error, so it may not be stable at all. HSE06 often makes so wide a gap too narrow, by a few tenths of an eV or, in the widest, by over 2 eV, so levels may lie further from one edge or both than is given, and one just inside the true gap may be missed.", "The remaining notes are on the crystal's structure and ground state.", "Its volume ends 5% smaller than in the measured structure from which it began. The calculation leaves out thermal and zero-point expansion."], "on_the_method": {"known_error": "Twenty donors' levels were 0.13 eV from measured ones on average, but the eight deeper than 0.1 eV were 0.3 off and the worst 1.2."}}, "run_times": {"this_property": ["Our DFT code, r²SCAN single point, 2 runs (29 atoms): 7 s (36 k-points) and 13 s (128 k-points) on 16 vCPUs (AMD EPYC).", "Our DFT code, r²SCAN single point with band energies, 4 runs (29 atoms, 36 k-points): from 8 s (bands at 45 k-points) to 11 s (bands at 71 k-points) on 16 vCPUs (AMD EPYC), summing to 38 s.", "Our DFT code, HSE06 single point with band energies (29 atoms, 18 k-points, bands at 5 k-points): 1.9 min on 16 vCPUs (AMD EPYC).", "Our DFT code, r²SCAN single point with band energies (29 atoms, 60 k-points, bands at 4 k-points): 8 s on 16 vCPUs (AMD EPYC).", "Our DFT code, r²SCAN DFPT Γ-point phonons, permittivity and Born charges with their ground state (29 atoms, 36 k-points, further k-points of its own for the field's response): 68 s on 16 vCPUs (AMD EPYC).", "pydefect, finite-size charge corrections, 12 runs: 2 to 3 s each on 4 vCPUs (AMD EPYC), summing to 30 s.", "Its runs, timed or not, include those on the perfect crystal, and the semilocal search for the defect's structures."]}}